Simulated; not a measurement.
{"formula": "CeFeSi", "space_group": "P4/nmm", "property": "optical response and colour of a metal", "method": {"name": "r²SCAN", "program": "dft", "known_error": "In our tests on 21 metals, its reflectance near 633 nm missed the measured one by 4 percentage points in the median, but by 19 to 28 in copper, TiN and AuAl₂, and in an earlier test by 38 in VN."}, "notes": ["The spectrum is that of independent particles, without local fields or spin–orbit coupling. The free electrons' damping isn't calculated, but taken as 0.1 eV. The transitions between bands are smeared by 0.1 eV, and their lifetimes, which would smooth peaks and dips, are left out.", "A reflectance is a flat surface's at normal incidence, and the colour is that of its mirror reflection in daylight. They and ε are means over polarisations. The film is free-standing and has that mean ε, and the sunlight is AM1.5G. The sphere is far smaller than the wavelength, and a value for a range is a mean over photon energy.", "The lowest plasmon is taken as the first energy at which ε₁ rises through zero with an ε₂ under 2, or under 5 if that zero is sharp. The strongest peak of energy loss can lie far higher. Over 8 eV ε₁ often grazes zero, so the plasmon can be many eV wide, and another zero could have counted. Its energy hasn't been tested against measurement.", "The remaining notes are on the crystal's structure and ground state.", "A real form can lie above another if it is made at high pressure or temperature. DFT can also misrank two forms, as r²SCAN puts rutile above anatase, and hcp Co above bcc.", "r²SCAN leaves the 4f electron of trivalent Ce at the Fermi level, which can make an insulator a metal. A partly filled 4f shell has several states in r²SCAN, and a calculation can end in one that is up to 0.1 eV per atom above the lowest. r²SCAN puts the magnetic metals Cr, Fe and Co too low in energy beside many of their compounds, so one that has been made can seem unstable, most of all where that element is among its competing phases.", "r²SCAN can give a metal moments that are too large, or that the real one lacks, and can choose the wrong order."], "caution": "Some of these results are doubtful; see the notes after them.", "structure": {"origin_choice": 2, "cell": {"a": 4.106, "c": 6.709}, "sites": [["Ce", "2c", 0.25, 0.25, 0.315], ["Fe", "2a", 0.75, 0.25, 0], ["Si", "2c", 0.25, 0.25, 0.8278]], "relaxed_in": "r²SCAN", "starting_structure": "a calculated one from the Materials Project"}, "values": {"unscreened_plasma_energy_of_free_electrons_eV": 2.06, "polarisation_of_plasmon_and_onset": "across c", "lowest_plasmon_eV": 15.38, "interband_onset_eV": null, "reflectance_percent": {"450 nm": 44, "550 nm": 46, "633 nm": 50, "650 nm": 51}, "permittivity_at_633_nm": {"ε1": 0.07, "ε2": 16}, "interband_ε2": {"0.5 eV": 53, "0.75 eV": 47, "1 eV": 40, "1.25 eV": 28, "1.5 eV": 22, "2 eV": 16, "3 eV": 12, "5 eV": 8.8}, "colour_CIELAB": {"L*": 74, "a*": 2, "b*": 3, "C*": 4}, "sunlight_absorbed_by_an_opaque_piece_percent": 47, "daylight_through_a_10_nm_film_percent": 31, "width_of_hyperbolic_range_eV": null, "absorption_of_a_small_sphere_in_water_um2_per_um3": {"400 to 700 nm": 17, "700 to 1350 nm": 5.7}, "mean_interband_ε2_from_800_to_2500_nm": 37}, "ground_state": {"method": "r²SCAN", "program": "dft", "energy_above_hull_meV_per_atom": 29, "magnetic_order": "antiferromagnetic"}, "notes_on_the_results": {"notes": ["The free electrons' plasma energy is 2.06 eV (2.3 across c and 1.3 along c). The plasmon is given for light polarised across c, where the crystal conducts best. That polarisation's ε₁ first rises through zero at 0.34 eV, but with an ε₂ of 72 that is too damped to count as a plasmon. The lowest zero that is sharp, or has little loss, is the plasmon at 15.38 eV.", "For light polarised across c, the ε₂ of the transitions between bands is already over 1 at 0.3 eV, the lowest energy that is looked at, so no onset is given. A clear window, in which it stays under 1 just above the plasmon, is looked for only where the plasmon lies under 5 eV.", "At 633 nm, by axis, ε is −0.50 + 17i across c and 1.2 + 15i along c. Depending on the polarisation, it reflects 51% across c and 48% along c, a contrast of 4 points by the unrounded values.", "The absorption of a small sphere of it in water has no strong, clear peak between 0.5 and 5 eV, but rises to 51 μm² per μm³ by 5 eV. The sphere's plasmon needs ε₁ near −3.5 and a small ε₂.", "From 1.50 eV to 2.24 eV, ε₁ is negative for one polarisation and positive for another, and that is the widest of several such stretches. But to count as hyperbolic it has to be larger in size than ε₂ in both, and no such range is 0.05 eV wide. Within that stretch it comes nearest at 1.59 eV, where ε is 1.0 + 20i across c and −1.3 + 21i along c.", "These are the figures of the magnetic order that is given, and can change much with that order. The plasma energy and colour can be far off if the moments are false. Correlation, which makes the electrons of a narrow f band heavier, is left out, so the real plasma energies are probably lower. Its magnetic order, with its orbitals, has less symmetry than the structure, and so adds to any difference between polarisations. Domains, or warmth, would average that part out. r²SCAN misplaces the f levels of Ce, so the transitions from or to them are unreliable.", "The order of its spins splits polarisations that the structure makes alike, so its contrast between polarisations and any hyperbolic range may owe something to that order, and aren't given as values.", "The remaining notes are on the crystal's structure and ground state.", "Another structure of this formula, one from Alexandria in space group C2/m, lies 10 meV per atom below the crystal.", "In its magnetic order, a distortion strains the crystal by up to 0.5% and shifts atoms by up to 0.02 Å, which is averaged out in the structure that is given."]}, "run_times": {"this_property": ["r²SCAN single point with independent-particle optics (12 atoms, 392 k-points, 134 empty bands, spin-polarised): 39 min on 16 vCPUs (AMD EPYC)."]}}